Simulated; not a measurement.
{"formula": "Au2Ga2Se3S", "space_group": "C2", "property": "Mössbauer parameters", "of": {"nucleus": "197Au"}, "method": {"name": "r²SCAN", "program": "dft", "known_error": "Those of linear gold(I) were 11 to 38% too small, and those of square-planar gold(III) up to 1.9 mm/s off, most of all where the measured one is near zero."}, "notes": ["Spin–orbit coupling is left out, which can move the gradients at and beside Au. In our tests it moved some heavy elements' by next to nothing, and Bi's in Bi₂Se₃ by over half.", "The remaining notes are on the crystal's structure and ground state.", "The gap in r²SCAN is typically 20 to 30% too narrow, by our tests.", "With spin–orbit coupling a gap in r²SCAN is usually too narrow, so it needn't be nearer the real one than the gap without."], "caution": "The crystal's structure or ground state is in some doubt; see the notes after the results.", "structure": {"cell": {"a": 12.291, "b": 5.989, "c": 6.057, "beta": 120.6}, "sites": [["Au", "4c", 0.1301, 0, 0.7077], ["Ga", "4c", 0.1242, 0.4964, 0.3538], ["Se", "2a", 0, 0.7349, 0], ["Se", "4c", 0.2721, 0.6983, 0.7489], ["S", "2b", 0, 0.3125, 0.5]], "relaxed_in": "r²SCAN", "starting_structure": "a calculated one from the Open Quantum Materials Database"}, "values": {"sites": {"Au": {"isomer_shift_mm_per_s": null, "quadrupole_splitting_mm_per_s": -4.14, "Vzz_1e21_V_per_m2": -38.6, "asymmetry": 0.26, "Vzz_axis": "towards a neighbouring Se"}}}, "ground_state": {"method": "r²SCAN", "program": "dft", "energy_above_hull_meV_per_atom": 71, "magnetic_order": "none"}, "notes_on_the_results": {"notes": ["The parameters are for atoms at rest. Velocities are for the γ ray of 77.3 keV. The splitting has the sign of eQVzz, for the ground level's tabulated quadrupole moment Q of +547 mb (Stone, IAEA, INDC(NDS)-0833, 2021).", "At Au the isomer shift comes out as +0.48 mm/s.", "By Löwdin's projections in the DFT code, Au's d orbitals hold 9.73 electrons, and dxy + dx²−y² − (dxz + dyz)/2 − dz² is +0.17, with z along the axis of Vzz. These counts move charge from anions to cations, so they compare only between sites with like neighbours, and to about 0.03 electron. A positive imbalance makes Vzz more positive, but uneven p orbitals, which aren't counted, often outweigh it.", "The isomer shift is against a source in Pt, from the density at the nucleus by a straight line that is fitted to the measured shifts of 12 sites. It misses those by nearly a fifth of their range, so the shift isn't given as a value.", "The remaining notes are on the crystal's structure and ground state.", "The crystal's relaxation moved far from the starting structure."]}, "run_times": {"this_property": ["r²SCAN single point with electric field gradients (8 atoms, 200 k-points): 18 s on 4 vCPUs (Intel Xeon).", "r²SCAN single point (8 atoms, 200 k-points): 28 s on 4 vCPUs (AMD EPYC).", "Together these used 3.1 vCPU-minutes."]}}